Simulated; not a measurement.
{"formula": "MgIn2S4", "space_group": "Imma", "property": "relaxed structure and ground state", "method": {"name": "PBE+D3", "program": "dft", "in_general": "The crystal is relaxed with density functional theory in a plane-wave PAW code, using PBE+D3, with spin. That is PBE, a GGA functional, with the D3(BJ) correction for dispersion forces. DFT starts from a learned potential's guess (PET-MAD or PET-OMat) where that lies near the starting structure, and from the starting structure too where the guess goes far. A few collinear magnetic orders are tried wherever a moment survives, and the relaxation keeps the starting symmetry unless such an order lowers it. All this is at 0 K, for perfectly ordered crystals, without zero-point energy, spin–orbit coupling or a Hubbard U.", "caveats": ["The real crystal is a cubic spinel that is mostly inverse, with Mg and In mixed on the octahedral sites. This is an ordered model of the wholly inverse one, in Imma, whose a and b axes lie at 45° to the cube's."]}, "structure": {"cell": {"a": 7.639, "b": 7.554, "c": 10.697}, "sites": [["Mg", "4a", 0, 0, 0], ["In", "4c", 0.25, 0.25, 0.25], ["In", "4e", 0, 0.25, 0.6151], ["S", "8h", 0, 0.0115, 0.2406], ["S", "8i", 0.2266, 0.25, 0.0076]], "relaxed_in": "PBE+D3", "starting_structure": "a guess, made by putting its elements into the structure of NiFe2O4 from the Materials Project", "before_relaxation": {"space_group": "Imma", "cell": {"a": 7.584, "b": 7.587, "c": 10.657}, "sites": [["Mg", "4a", 0, 0, 0], ["In", "4c", 0.25, 0.25, 0.25], ["In", "4e", 0, 0.25, 0.6225], ["S", "8h", 0, 0.0135, 0.2477], ["S", "8i", 0.2404, 0.25, 0.0084]]}}, "values": {"volume_Å3_per_atom": 22.05, "density_g_per_cm3": 4.11, "formation_energy_eV_per_atom": -0.887, "band_gap_eV": 1.07, "least_direct_gap_eV": 1.07, "magnetic_order": "none"}, "notes_on_the_results": {"notes": ["Relaxed MgIn₂S₄: space group Imma, 14 atoms in the primitive cell, 22.05 Å³ per atom, 4.11 g/cm³", "Neighbours: Mg has 6 S (4 at 2.56 and 2 at 2.57 Å) [MgS₆ octahedron, angles 85 to 95°]. In1 has 6 S (2 at 2.60 and 4 at 2.63 Å) [InS₆ octahedron, angles 85 to 95°]. In2 has 4 S (2 at 2.47 and 2 at 2.51 Å) [InS₄ tetrahedron, angles 104 to 116°]. S1 has 3 In (1 at 2.51 and 2 at 2.63 Å) and 1 Mg at 2.57 Å. S2 has 2 In at 2.47 and 2.60 Å and 2 Mg at 2.56 Å. The shortest Mg–Mg distance is 3.78 Å, Mg–In 3.79 Å and In–In 3.82 Å.", "Formation energy: −0.887 eV per atom, from hcp Mg (space group P6_3/mmc), fcc In (space group Fm-3m, not its usual form) and orthorhombic S₈ (space group Fddd).", "Magnetism: no moments survive from a start with parallel spins.", "Band gap (PBE+D3): 1.07 eV, direct, at Γ."]}, "run_times": {"this_calculation": ["The learned potential PET-MAD, first guess at the structure, which DFT may not use (14 atoms): 12 s on 4 vCPUs (Intel Xeon).", "PBE+D3 single point, 2 runs (14 atoms): 6 s (3×3×3 k-mesh, spin-polarised) and 7 s (5×5×5 k-mesh) on 4 vCPUs (AMD EPYC).", "PBE+D3 relaxation (14 atoms, 3×3×3 k-mesh, 6 steps): 10 s on 4 vCPUs (AMD EPYC).", "PBE+D3 single point with band energies, 3 runs (14 atoms, 3×3×3 k-mesh): from 7 s (bands at 15 k-points) to 10 s (bands at 54 k-points) on 4 vCPUs (AMD EPYC), summing to 25 s.", "s-dftd3, D3 dispersion energies at several volumes (14 atoms): 1 s on 4 vCPUs (Intel Xeon).", "Together these used 4.1 vCPU-minutes."]}}